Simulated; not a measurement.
{"formula": "CsBaFe3F12", "space_group": "C2/c", "property": "effective masses", "method": {"name": "r²SCAN+U without spin–orbit coupling or phonons, as the bare bands' conductivity masses, averaged over each edge's carriers at 300 K", "program": "The DFT code and BoltzTraP2 26.3.1"}, "notes": ["A carrier's mass is the harmonic mean over directions.", "The distance to the next band is the least at one k-point, among the states within 0.1 eV of the edge.", "The moments are held in their order, which a real crystal may have lost at 300 K. Another order, even of nearly the same energy, can halve or double a heavy mass.", "Values are capped at 50 mₑ. A heavier mass is only rough, and the interpolation's noise can make it far too light.", "These masses can depend strongly on the U, and with the same U two codes differed by a quarter in one of our tests. Real carriers in such a crystal may hop as small polarons, which are left out.", "The remaining notes are on the crystal's structure and ground state.", "A non-collinear magnetic order, of which none was calculated, may be lower.", "In our tests on five chlorides and bromides, the gap in r²SCAN with a U was up to 1.5 eV too narrow. We have tested no fluoride, whose gap may be several eV too narrow.", "r²SCAN+U can choose the wrong magnetic order, or give one to a crystal that really has none."], "caution": "Some of these results are doubtful; see the notes after them.", "structure": {"cell": {"a": 17.507, "b": 10.051, "c": 14.968, "beta": 124.74}, "sites": [["Cs", "8f", 0.1161, 0.1027, 0.4668], ["Ba", "8f", 0.1291, 0.3684, 0.0009], ["Fe", "8f", 0.0923, 0.1829, 0.7241], ["Fe", "8f", 0.098, 0.4452, 0.2356], ["Fe", "8f", 0.2234, 0.1312, 0.2728], ["F", "4e", 0, 0.3878, 0.25], ["F", "4e", 0, 0.8745, 0.25], ["F", "8f", 0.001, 0.1634, 0.9257], ["F", "8f", 0.02, 0.4091, 0.0845], ["F", "8f", 0.0457, 0.3702, 0.6993], ["F", "8f", 0.1249, 0.0031, 0.2327], ["F", "8f", 0.1442, 0.2646, 0.2747], ["F", "8f", 0.1749, 0.1577, 0.126], ["F", "8f", 0.1729, 0.5016, 0.3803], ["F", "8f", 0.1773, 0.2023, 0.8777], ["F", "8f", 0.1803, 0.2361, 0.6909], ["F", "8f", 0.1956, 0.4832, 0.2122], ["F", "8f", 0.2221, 0.3981, 0.578]], "relaxed_in": "r²SCAN+U (U = 2.5 eV on Fe)", "starting_structure": "a measured one from the Crystallography Open Database"}, "values": {"electron_mass_mₑ": "over 50", "electron_masses_by_direction_mₑ": {"along b": "over 50", "at 7° from [10−1]": "over 50", "at 4° from [101]": "over 50"}, "electron_density_of_states_mass_mₑ": 25, "effective_density_of_conduction_states_at_300_K_per_cm3": 3.1e+21, "distance_to_the_next_conduction_band_of_its_spin_eV": 0.0, "hole_mass_mₑ": 28, "hole_masses_by_direction_mₑ": {"along b": 12, "along c": "over 50", "normal to the bc plane": "over 50"}, "hole_density_of_states_mass_mₑ": 13, "effective_density_of_valence_states_at_300_K_per_cm3": 1.2e+21, "distance_to_the_next_valence_band_of_its_spin_eV": 0.0}, "ground_state": {"method": "r²SCAN+U", "program": "dft", "energy_above_hull_meV_per_atom": 2, "magnetic_order": "antiferromagnetic"}, "notes_on_the_results": {"notes": ["Electrons: 160 mₑ along b, 43000 at 7° from [10−1] and over 100000 at 4° from [101], with a harmonic mean of 470. Their density-of-states mass, with all bands and valleys, is 24.9 mₑ. Four bands of one spin meet at the edge, to within 5 meV.", "Holes: 12.1 mₑ along b, 56 along c and 220 normal to the bc plane, with a harmonic mean of 28.5. Their density-of-states mass, with all bands and valleys, is 13.2 mₑ. Two bands of one spin meet at the edge, to within 5 meV.", "The magnetic cell is twice as large as the crystal's primitive cell. That folds the bands, so the next band can be the same one, brought from another wavevector.", "The interpolation failed our checks on a uniform k-mesh of 24 points, so these masses are from one of 72, with any finer points near the band edges."], "on_the_method": {"known_error": "We have no test on magnets or on bands as narrow as its electrons' and holes', whose masses depend strongly on the functional and the U, and whose real carriers often hop as small polarons."}}, "run_times": {"this_property": ["r²SCAN+U single point with band energies, 29 runs (136 atoms, 24 k-points, spin-polarised): from 99 s (bands at 2 k-points) to 18 min (bands at 64 k-points) on 16 vCPUs, summing to 4.1 h.", "BoltzTraP2, band interpolation and Boltzmann transport, 2 runs (136 atoms, 96 bands): 7 s (42 irreducible k-points) and 8 s (156 irreducible k-points) on 4 vCPUs.", "Together these used 65 vCPU-hours."]}}